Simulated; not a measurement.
{"formula": "Ca3Mn2Cu2As4", "space_group": "P-3m1", "property": "electric field gradients and quadrupole couplings", "method": {"name": "r²SCAN", "program": "dft", "known_error": "In our tests on 74 crystals, none a known magnet or with a U, 83 quadrupole couplings lay typically 10% from the measured ones, but small ones can be far off, and in four salts with nearly degenerate d orbitals Fe's Mössbauer splittings were mostly 1.6 to 3 times too large."}, "notes": ["The gradients are for atoms at rest. Vzz is the tensor's principal value of largest size. A coupling is the size of eQVzz/h, for the isotope's tabulated quadrupole moment Q (Stone, IAEA, INDC(NDS)-0833, 2021). A site's number counts its element's sites in the structure's order.", "The gradients are those of the magnetic state, whose order, uneven filling of the orbitals or slight distortion can give a site a gradient or an asymmetry that the structure's symmetry forbids. Where it makes a site's atoms differ, the largest is given. An NQR line leaves out the hyperfine field of that order, which would split it.", "The remaining notes are on the crystal's structure and ground state.", "A non-collinear magnetic order, of which none was calculated, may be lower.", "r²SCAN can choose the wrong magnetic order, or give one to a crystal that really has none."], "caution": "The crystal's structure or ground state is in some doubt; see the notes after the results.", "values": {"sites": {"Ca1": {"Vzz_1e21_V_per_m2": -0.27, "asymmetry": 0.0, "isotope": "43Ca", "quadrupole_coupling_size_MHz": 0.267, "highest_NQR_line_MHz": 0.057}, "Ca2": {"Vzz_1e21_V_per_m2": -0.31, "asymmetry": 0.0, "isotope": "43Ca", "quadrupole_coupling_size_MHz": 0.309, "highest_NQR_line_MHz": 0.066}, "Mn": {"Vzz_1e21_V_per_m2": -0.91, "asymmetry": 0.0, "isotope": "55Mn", "quadrupole_coupling_size_MHz": 7.25, "highest_NQR_line_MHz": 2.17}, "Cu": {"Vzz_1e21_V_per_m2": 9.22, "asymmetry": 0.0, "Vzz_axis": "along c", "isotope": "63Cu", "quadrupole_coupling_size_MHz": 49.0, "highest_NQR_line_MHz": 24.5}, "As1": {"Vzz_1e21_V_per_m2": -4.47, "asymmetry": 0.0, "isotope": "75As", "quadrupole_coupling_size_MHz": 33.7, "highest_NQR_line_MHz": 16.8}, "As2": {"Vzz_1e21_V_per_m2": 0.64, "asymmetry": 0.0, "isotope": "75As", "quadrupole_coupling_size_MHz": 4.81, "highest_NQR_line_MHz": 2.41}}}, "structure": {"cell": {"a": 4.181, "c": 14.942}, "sites": [["Ca", "1a", 0, 0, 0], ["Ca", "2c", 0, 0, 0.2652], ["Mn", "2d", "1/3", "2/3", 0.4447], ["Cu", "2d", "1/3", "2/3", 0.8662], ["As", "2d", "1/3", "2/3", 0.1324], ["As", "2d", "1/3", "2/3", 0.6134]], "relaxed_in": "r²SCAN", "starting_structure": "a calculated one from the Alexandria database"}, "ground_state": {"method": "r²SCAN", "program": "dft", "energy_above_hull_meV_per_atom": 1, "magnetic_order": "antiferromagnetic"}, "notes_on_the_results": {"notes": ["By Löwdin's projections, Cu's d orbitals hold 9.77 electrons, and dxy + dx²−y² − (dxz + dyz)/2 − dz² is −0.04, with z along the axis of Vzz. These counts move charge from anions to cations, so they compare only between sites with like neighbours, and to about 0.03 electron. A positive imbalance makes Vzz more positive, but uneven p orbitals, which aren't counted, often outweigh it.", "The remaining notes are on the crystal's structure and ground state.", "Calculated moments can open a gap as narrow as this crystal's in one that is really a metal, as r²SCAN's do in TaSe₂, though a real gap may also be wider."]}, "run_times": {"this_property": ["r²SCAN single point with electric field gradients, 2 runs (11 atoms, spin-polarised): 39 s (576 k-points) and 66 s (972 k-points) on 16 vCPUs (AMD EPYC).", "r²SCAN single point (11 atoms, 576 k-points, spin-polarised): 47 s on 16 vCPUs (AMD EPYC).", "Together these used 41 vCPU-minutes."]}}